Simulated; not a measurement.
{"formula": "Y5Ir2O12", "space_group": "C2/m", "property": "electric field gradients and quadrupole couplings", "method": {"name": "r²SCAN", "program": "dft", "known_error": "These runs use the DFT code's usual PAW data, as the ground state did."}, "notes": ["The gradients are for atoms at rest. Vzz is the tensor's principal value of largest size. A coupling is the size of eQVzz/h, for the isotope's tabulated quadrupole moment Q (Stone, IAEA, INDC(NDS)-0833, 2021). A site's number counts its element's sites in the structure's order.", "Spin–orbit coupling is left out, which can move the gradients at and beside Ir. In our tests it moved some heavy elements' by next to nothing, and Bi's in Bi₂Se₃ by over half.", "The gradients are those of the magnetic state, whose order, uneven filling of the orbitals or slight distortion can give a site a gradient or an asymmetry that the structure's symmetry forbids. Where it makes a site's atoms differ, the largest is given. An NQR line leaves out the hyperfine field of that order, which would split it.", "The gradient at Ir depends on how its open d shell is filled, which spin–orbit coupling, left out here, can change. In our tests on four salts of Fe with nearly degenerate d orbitals, the splittings were mostly 1.6 to 3 times too large.", "The remaining notes are on the crystal's structure and ground state.", "The magnetic orders were compared without spin–orbit coupling, which is strong on Ir, and can change which is lowest.", "r²SCAN can choose the wrong magnetic order, or give one to a crystal that really has none."], "caution": "Some of these results are doubtful; see the notes after them.", "structure": {"cell": {"a": 12.3, "b": 5.954, "c": 7.185, "beta": 107.09}, "sites": [["Y", "2a", 0, 0, 0], ["Y", "4i", 0.3008, 0, 0.1389], ["Y", "4i", 0.3073, 0, 0.6694], ["Ir", "4h", 0, 0.2477, 0.5], ["O", "4i", 0.0001, 0, 0.32], ["O", "4i", 0.4999, 0, 0.6864], ["O", "8j", 0.152, 0.2492, 0.0735], ["O", "8j", 0.1656, 0.2655, 0.5844]], "relaxed_in": "r²SCAN", "starting_structure": "a calculated one from the Alexandria database"}, "values": {"sites": {"Y1": {"Vzz_1e21_V_per_m2": -6.56, "asymmetry": 0.31}, "Y2": {"Vzz_1e21_V_per_m2": 4.33, "asymmetry": 0.58}, "Y3": {"Vzz_1e21_V_per_m2": 4.36, "asymmetry": 0.4}, "Ir": {"Vzz_1e21_V_per_m2": -16.3, "asymmetry": 0.49, "Vzz_axis": "along c", "isotope": "191Ir", "quadrupole_coupling_size_MHz": 323, "highest_NQR_line_MHz": 168}, "O1": {"Vzz_1e21_V_per_m2": -5.92, "asymmetry": 0.89, "isotope": "17O", "quadrupole_coupling_size_MHz": 3.66, "highest_NQR_line_MHz": 0.986}, "O2": {"Vzz_1e21_V_per_m2": 5.07, "asymmetry": 0.94, "isotope": "17O", "quadrupole_coupling_size_MHz": 3.14, "highest_NQR_line_MHz": 0.838}, "O3": {"Vzz_1e21_V_per_m2": -1.02, "asymmetry": 0.05, "isotope": "17O", "quadrupole_coupling_size_MHz": 0.63, "highest_NQR_line_MHz": 0.189}, "O4": {"Vzz_1e21_V_per_m2": 6.8, "asymmetry": 0.34, "isotope": "17O", "quadrupole_coupling_size_MHz": 4.21, "highest_NQR_line_MHz": 1.24}}}, "ground_state": {"method": "r²SCAN", "program": "dft", "energy_above_hull_meV_per_atom": 9, "magnetic_order": "antiferromagnetic"}, "notes_on_the_results": {"notes": ["By Löwdin's projections in the DFT code, Ir's d orbitals hold 6.91 electrons, and dxy + dx²−y² − (dxz + dyz)/2 − dz² is −0.43, with z along the axis of Vzz. These counts move charge from anions to cations, so they compare only between sites with like neighbours, and to about 0.03 electron. A positive imbalance makes Vzz more positive, but uneven p orbitals, which aren't counted, often outweigh it.", "The gradient at Ir is less sure than the known error says.", "Where the asymmetry is near 1, Vzz's sign and axis say little.", "The remaining notes are on the crystal's structure and ground state.", "Without a U, the gap in r²SCAN of a compound with moments on an open d shell can be several times too narrow.", "We don't give the band gap with spin–orbit coupling, which is in doubt."]}, "run_times": {"this_property": ["r²SCAN single point with electric field gradients (38 atoms, 256 k-points, spin-polarised): 9.3 min on 16 vCPUs (Intel Xeon).", "r²SCAN single point (38 atoms, 256 k-points, spin-polarised): 1.7 min on 16 vCPUs (AMD EPYC).", "Together these used 2.9 vCPU-hours."]}}